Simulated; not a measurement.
{"formula": "C10H12F6NO2P", "space_group": "P-1", "property": "band gap", "method": {"name": "HSE06, without phonons or spin–orbit coupling, but for the values that name the coupling", "program": "dft", "known_error": ""}, "notes": ["HSE06's band edges were sought on its k-mesh, at points where the ground state's bands lie at or near their edges, and where its own levels pointed to a narrower gap. So a place that symmetry doesn't fix is usually taken from those bands, and is only rough.", "Coordinates of k are in the reciprocal axes of the conventional cell."], "structure": {"cell": {"a": 6.616, "b": 8.881, "c": 10.527, "alpha": 103.72, "beta": 101.61, "gamma": 93.69}, "sites": [["C", "2i", 0.0059, 0.1049, 0.3621], ["C", "2i", 0.0544, 0.8967, 0.1276], ["C", "2i", 0.0792, 0.3388, 0.0478], ["C", "2i", 0.0698, 0.7897, 0.0063], ["C", "2i", 0.1141, 0.1329, 0.8119], ["C", "2i", 0.1333, 0.0264, 0.6932], ["C", "2i", 0.17, 0.1278, 0.302], ["C", "2i", 0.2411, 0.3679, 0.9866], ["C", "2i", 0.2596, 0.2667, 0.8701], ["C", "2i", 0.385, 0.0621, 0.145], ["H", "2i", -0.0045, 0.1897, 0.4522], ["H", "2i", 0.0688, 0.4189, 0.1408], ["H", "2i", 0.1484, 0.4869, 0.7159], ["H", "2i", 0.2212, 0.7233, 0.8679], ["H", "2i", 0.2598, 0.0508, 0.6467], ["H", "2i", 0.2873, 0.2271, 0.3443], ["H", "2i", 0.2987, 0.5933, 0.6721], ["H", "2i", 0.3515, 0.471, 0.0339], ["H", "2i", 0.3449, 0.0855, 0.047], ["H", "2i", 0.383, 0.2873, 0.8205], ["H", "2i", 0.4724, 0.9623, 0.1387], ["H", "2i", 0.4751, 0.1637, 0.2178], ["P", "2i", 0.3408, 0.683, 0.3905], ["O", "2i", 0.2234, 0.8146, 0.9452], ["O", "2i", 0.2511, 0.5778, 0.7497], ["N", "2i", 0.1954, 0.028, 0.1915], ["F", "2i", 0.0877, 0.6627, 0.3702], ["F", "2i", 0.3144, 0.6624, 0.2315], ["F", "2i", 0.3392, 0.8685, 0.413], ["F", "2i", 0.3376, 0.4975, 0.3698], ["F", "2i", 0.3624, 0.7055, 0.5514], ["F", "2i", 0.4099, 0.297, 0.5873]], "relaxed_in": "r²SCAN+rVV10", "starting_structure": "a measured one from the Crystallography Open Database"}, "values": {"band_gap_eV": 2.98, "gap_type": "indirect", "valence_top_at": "zone-boundary point k = (0, 0, 0.5)", "conduction_bottom_at": "zone-boundary point k = (0, 0.5, 0)", "least_direct_gap_eV": 3.03, "least_direct_gap_at": "near k = (0, 0.43, 0.26)", "band_gap_with_spin_orbit_eV": 2.98}, "ground_state": {"method": "r²SCAN+rVV10", "program": "dft", "energy_above_hull_meV_per_atom": 132, "band_gap_eV": 2.26, "magnetic_order": "none"}, "notes_on_the_results": {"notes": ["Spin–orbit coupling doesn't change the gap in r²SCAN on this structure, and so is taken not to change HSE06's.", "The remaining notes are on the crystal's structure and ground state.", "Its volume ends 6% smaller than in the measured structure from which it began. The calculation leaves out thermal and zero-point expansion."]}, "run_times": {"this_property": ["HSE06 single point with band energies (64 atoms, 20 k-points, bands at 8 k-points): 68 s on 32 vCPUs (Intel Xeon).", "r²SCAN single point, 2 runs (64 atoms): 12 s (16 k-points) and 65 s (72 k-points) on 16 vCPUs (Intel Xeon).", "r²SCAN single point with band energies, 3 runs (64 atoms, 16 k-points): from 23 s (bands at 15 k-points) to 36 s (bands at 82 k-points) on 16 vCPUs (Intel Xeon), summing to 92 s.", "r²SCAN+SOC single point with band energies (64 atoms, 16 k-points, with a search for the band edges over many further k-points): 27 s on 16 vCPUs (Intel Xeon).", "Together these used 89 vCPU-minutes.", "Of these, the runs added for a study of the band edges with spin–orbit coupling (methods run: r²SCAN, r²SCAN+SOC) used 52 vCPU-minutes.", "A calculation may also rest on runs that weren't added for it."]}}